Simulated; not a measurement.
{"series": "surface segregation, as the face changes (dopant: Te; crystal: Ge; cover: Cl)", "what_changes": "the face", "about": "These values are gathered from the members' own records, and the series may have further members that aren't given here. A pair of members is compared in the methods that have both. The methods disagree on it if two put it in opposite orders, each by more than any stated margin, and it's otherwise too close to tell if one is within that margin. Signs are counted likewise. A percentage is null where the mean size is within the margin. Agreement between methods doesn't show that they're right.", "quantities": [{"quantity": "the segregation energy from a deep layer to the lowest site in the second outermost layer of the atoms that it replaces, with any cover left in place, in eV", "methods_and_checks": ["Plane-wave PAW DFT on slabs in the DFT code, with no zero-point terms. The structures were relaxed with r²SCAN+rVV10, and any other method is a single point on those. This sort of step missed our check against measurements. Against 6 measured segregation enthalpies on Si(001) and Ge(001), r²SCAN+rVV10 was off by 0.29 eV on average (53% of their mean size), and too low in 4. On the same structures the error was 0.30 eV (53%) in HSE06-D3(BJ), 0.26 eV (47%) in rev-vdW-DF2, 0.28 eV (51%) in RPBE. Of 9 differences over 0.3 eV between those cases, r²SCAN+rVV10 had the right sign in 8, and was off by 0.39 eV (72%) on average. The references are all one laboratory's, from growth that may not have reached equilibrium, and no compound was checked. RPBE has no dispersion term, so can put a state that dispersion binds, as it does a large adsorbed molecule, far too high. The methods' agreement is therefore also counted without it. "], "members": [{"member": "(001)-2×1, in a cell of four dimers", "note": "Its own record lists a doubt. The program warned of one of its states in HSE06-D3(BJ).", "r²SCAN+rVV10": -1.25, "HSE06-D3(BJ)": -1.38, "rev-vdW-DF2": -1.14, "RPBE": -0.95}, {"member": "(110)", "note": "Its own record lists a doubt.", "r²SCAN+rVV10": -1.42, "HSE06-D3(BJ)": -1.53, "rev-vdW-DF2": -1.53, "RPBE": -1.53}], "agreement": {"margin": 0.03, "all methods but RPBE": {"on_each_member's_sign": {"agree": 2, "disagree": 0}, "on_each_pair's_order": {"agree": 1, "disagree": 0}}, "all methods": {"on_each_member's_sign": {"agree": 2, "disagree": 0}, "on_each_pair's_order": {"agree": 1, "disagree": 0}}, "HSE06-D3(BJ) against r²SCAN+rVV10": {"on_each_member's_sign": {"agree": 2, "disagree": 0}, "on_each_pair's_order": {"agree": 1, "disagree": 0}, "mean_difference": -0.12, "mean_absolute_difference_as_percent_of_the_mean_size": 9.0, "mean_absolute_difference_in_changes_between_members_as_percent_of_their_mean_size": 11.8}, "rev-vdW-DF2 against r²SCAN+rVV10": {"on_each_member's_sign": {"agree": 2, "disagree": 0}, "on_each_pair's_order": {"agree": 1, "disagree": 0}, "mean_difference": 0.0, "mean_absolute_difference_as_percent_of_the_mean_size": 8.2, "mean_absolute_difference_in_changes_between_members_as_percent_of_their_mean_size": 129.4}, "RPBE against r²SCAN+rVV10": {"on_each_member's_sign": {"agree": 2, "disagree": 0}, "on_each_pair's_order": {"agree": 1, "disagree": 0}, "mean_difference": 0.095, "mean_absolute_difference_as_percent_of_the_mean_size": 15.4, "mean_absolute_difference_in_changes_between_members_as_percent_of_their_mean_size": 241.2}}}, {"quantity": "the segregation energy from a deep layer to a bare top site, whose covering atom goes to the gas as half a molecule, in eV", "methods_and_checks": ["Plane-wave PAW DFT on slabs in the DFT code, with no zero-point terms. The structures were relaxed with r²SCAN+rVV10, and any other method is a single point on those. This sort of step missed our check against measurements. Against 6 measured segregation enthalpies on Si(001) and Ge(001), r²SCAN+rVV10 was off by 0.29 eV on average (53% of their mean size), and too low in 4. On the same structures the error was 0.30 eV (53%) in HSE06-D3(BJ), 0.26 eV (47%) in rev-vdW-DF2, 0.28 eV (51%) in RPBE. Of 9 differences over 0.3 eV between those cases, r²SCAN+rVV10 had the right sign in 8, and was off by 0.39 eV (72%) on average. The references are all one laboratory's, from growth that may not have reached equilibrium, and no compound was checked. RPBE has no dispersion term, so can put a state that dispersion binds, as it does a large adsorbed molecule, far too high. The methods' agreement is therefore also counted without it. "], "members": [{"member": "(001)-2×1, in a cell of four dimers", "note": "Its own record lists a doubt. The program warned of one of its states in HSE06-D3(BJ).", "r²SCAN+rVV10": -0.33, "HSE06-D3(BJ)": -0.33, "rev-vdW-DF2": -0.24, "RPBE": -0.52}, {"member": "(110)", "note": "Its own record lists a doubt. The program warned of one of its states in HSE06-D3(BJ).", "r²SCAN+rVV10": -0.51, "HSE06-D3(BJ)": -0.51, "rev-vdW-DF2": -0.62, "RPBE": -1.12}], "agreement": {"margin": 0.03, "all methods but RPBE": {"on_each_member's_sign": {"agree": 2, "disagree": 0}, "on_each_pair's_order": {"agree": 1, "disagree": 0}}, "all methods": {"on_each_member's_sign": {"agree": 2, "disagree": 0}, "on_each_pair's_order": {"agree": 1, "disagree": 0}}, "HSE06-D3(BJ) against r²SCAN+rVV10": {"on_each_member's_sign": {"agree": 2, "disagree": 0}, "on_each_pair's_order": {"agree": 1, "disagree": 0}, "mean_difference": 0.0, "mean_absolute_difference_as_percent_of_the_mean_size": 0.0, "mean_absolute_difference_in_changes_between_members_as_percent_of_their_mean_size": 0.0}, "rev-vdW-DF2 against r²SCAN+rVV10": {"on_each_member's_sign": {"agree": 2, "disagree": 0}, "on_each_pair's_order": {"agree": 1, "disagree": 0}, "mean_difference": -0.01, "mean_absolute_difference_as_percent_of_the_mean_size": 23.8, "mean_absolute_difference_in_changes_between_members_as_percent_of_their_mean_size": 111.1}, "RPBE against r²SCAN+rVV10": {"on_each_member's_sign": {"agree": 2, "disagree": 0}, "on_each_pair's_order": {"agree": 1, "disagree": 0}, "mean_difference": -0.4, "mean_absolute_difference_as_percent_of_the_mean_size": 95.2, "mean_absolute_difference_in_changes_between_members_as_percent_of_their_mean_size": 233.3}}}]}